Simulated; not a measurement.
{"formula": "Co4RhPt3", "space_group": "C2/m", "property": "relaxed structure and formation energy", "method": {"name": "r²SCAN", "program": "dft", "known_error": "On magnetic metals in our tests, it missed measured formation enthalpies by 0.08 eV per atom and volumes by 2% on average. Its competing phases and elements may have used any of our builds. Put on one zero, their energies agreed within 0.13 meV per atom in nine of ten, but about one magnetic run in fifty ended in another state."}, "notes": ["A learned potential took the relaxation's first steps, and DFT finished it. No distortion of lower symmetry was looked for, except any that an order of spins or orbitals brings, so the crystal may be unstable against one.", "The values with spin–orbit coupling rest on a further run, with no atom moved and the spins started along c. All the others leave it out.", "The hull is built from a list of measured and predicted phases of these elements, in the same method. Most of those were relaxed by a learned potential and then loosely by DFT, which in a few left the potential's cell as it was.", "In our tests the cohesive energies of 22 transition metals missed by 0.4 eV per atom on average, and a compound carries its elements' errors in proportion.", "The states at the Fermi level are averaged over about 0.1 eV.", "A label such as Co1 counts that element's sites, in the structure's order.", "The formation energy is relative to ferromagnetic fcc Co (lower in r²SCAN than its usual form), fcc Rh and fcc Pt.", "Our list of phases has no other structure of this formula, so none was compared.", "r²SCAN puts the magnetic metals Cr, Fe and Co too low in energy beside many of their compounds, so one that has been made can seem unstable, most of all where that element is among its competing phases. In our tests, the formation energies of CoSb, Co₂P, Zr₂Co, HfCo₂, FeGe, FeSi and Cr₃Si lay about 0.1 to 0.2 eV per atom above measured ones, but those of Pt's alloys with Cr or Fe (CrPt₃, FePt, FePt₃ and Fe₃Pt) lay about as far below.", "r²SCAN can give a metal moments that are too large, or that the real one lacks, and can choose the wrong order."], "values": {"formation_energy_eV_per_atom": -0.052, "energy_above_hull_meV_per_atom": 63, "cohesive_energy_eV_per_atom": 5.23, "band_gap_eV": 0.0, "states_at_fermi_level_per_eV_per_atom": 0.68, "unenhanced_sommerfeld_coefficient_mJ_per_K2_per_mol_of_atoms": 1.61, "density_g_per_cm3": 14.57, "volume_Å3_per_atom": 13.16, "magnetic_order": "ferromagnetic", "kind_of_order_is_decided_in_this_method": true, "net_moment_μB_per_formula_unit": 9.67, "formation_energy_with_spin_orbit_eV_per_atom": -0.047, "band_gap_with_spin_orbit_eV": 0.0, "states_at_fermi_level_with_spin_orbit_per_eV_per_atom": 0.71, "dimensions_of_bonding": 3, "is_polar": false, "nearest_neighbours_Å": {"Co–Co": 2.4, "Co–Pt": 2.58, "Rh–Pt": 2.67}, "neighbours": {"Co1": "9 Co at 2.40 to 2.94 Å and 3 Pt (1 at 2.58 and 2 at 2.59 Å) [cuboctahedron]", "Co2": "5 Co (2 at 2.46, 1 at 2.51 and 2 at 2.68 Å), 5 Pt (2 at 2.66, 2 at 2.67 and 1 at 2.71 Å) and 2 Rh at 2.71 Å [anticuboctahedron]", "Rh": "6 Pt (4 at 2.67 and 2 at 2.75 Å), 2 Rh at 2.68 Å and 4 Co at 2.71 Å [cuboctahedron]", "Pt1": "4 Rh at 2.67 Å, 6 Pt (2 at 2.68 and 4 at 2.76 Å) and 2 Co at 2.71 Å [cuboctahedron]", "Pt2": "7 Co at 2.58 to 2.67 Å, 4 Pt (2 at 2.68 and 2 at 2.76 Å) and 1 Rh at 2.75 Å [anticuboctahedron]"}, "lowest_mixture_of_other_formulas": [{"formula": "Co3Pt", "space_group": "P6_3/mmc", "share_of_atoms": 0.5, "formation_energy_eV_per_atom": -0.117, "structure_is_from": "the Materials Project"}, {"formula": "CoPt2", "space_group": "I4/mmm", "share_of_atoms": 0.375, "formation_energy_eV_per_atom": -0.152, "structure_is_from": "Alexandria"}, {"formula": "Rh", "share_of_atoms": 0.125}], "energy_above_that_mixture_meV_per_atom": 63}, "structure": {"cell": {"a": 17.596, "b": 2.685, "c": 4.607, "beta": 104.69}, "sites": [["Co", "4i", 0.2471, 0, 0.2813], ["Co", "4i", 0.369, 0, 0.7056], ["Rh", "2a", 0, 0, 0], ["Pt", "2d", 0, 0.5, 0.5], ["Pt", "4i", 0.1342, 0, 0.7983]], "relaxed_in": "r²SCAN", "before_relaxation": {"source": "a calculated one from the Alexandria database", "space_group": "C2/m", "cell": {"a": 17.726, "b": 2.693, "c": 4.651, "beta": 104.73}, "sites": [["Co", "4i", 0.2471, 0, 0.2807], ["Co", "4i", 0.3693, 0, 0.7021], ["Rh", "2a", 0, 0, 0], ["Pt", "2d", 0, 0.5, 0.5], ["Pt", "4i", 0.1344, 0, 0.8015]]}}, "run_times": {"relaxation_and_ground_state": ["The learned potential PET-OMat, first guess at the structure, which DFT may not use (8 atoms): 11 s on 4 vCPUs (AMD EPYC).", "r²SCAN single point, 2 runs (8 atoms): 19 s (80 k-points, spin-polarised) and 24 s (405 k-points, light settings) on 4 vCPUs (Intel Xeon).", "r²SCAN single point, 28 runs (spin-polarised): from 14 s (8 atoms, 405 k-points, light settings) to 1.8 min (16 atoms, 240 k-points, light settings) on 16 vCPUs (Intel Xeon), summing to 24 min.", "r²SCAN relaxation, 5 runs (spin-polarised): from 47 s (8 atoms, 405 k-points, 6 steps) to 4.4 min (16 atoms, 196 k-points, 11 steps) on 16 vCPUs (Intel Xeon), summing to 8.5 min.", "r²SCAN single point with band energies, 2 runs (8 atoms, 972 k-points, bands at 264 k-points, spin-polarised): 48 s each on 16 vCPUs (Intel Xeon).", "r²SCAN single point with density of states (8 atoms, 225 k-points, 1,800-point k-mesh for the density of states, spin-polarised): 47 s on 16 vCPUs (Intel Xeon).", "r²SCAN+SOC single point with density of states (8 atoms, 225 k-points, 1,800-point k-mesh for the density of states): 87 s on 16 vCPUs (Intel Xeon).", "Together these used 9.7 vCPU-hours."]}}